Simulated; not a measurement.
{"material": "amorphous Nd₀.₆Sc₀.₄O₁.₅ on GaN", "family": "amorphous insulators on GaN and silicon carbide", "design": {"channel": "GaN", "host": "Nd", "guest": "Sc", "share": 0.4, "nitrogen": 0}, "what": "one periodic stack of amorphous Nd₀.₆Sc₀.₄O₁.₅ and GaN(0001), with two interfaces", "formula": "Ga120Nd24Sc16H18N120O69", "method": "Quenched from the melt with the learned potential PET-MAD, and partly relaxed in r²SCAN (our DFT code) with the channel's inner planes held. The barriers use this stack's line-up, HSE06 edges for the channel, and dielectric-dependent PBE0 edges for the vibrating glass. The channel is two mirrored halves, whose backs are capped with hydrogen and face each other across a gap.", "check_against_measurements": {"summary": "Barriers for holes were compared with 18 photoemission values from three groups, mostly of simple oxides on GaN. A change of insulator within one group's values was 0.63 eV off, against 1.03 eV for predicting no change, but among the metal oxides alone it was hardly better than predicting no change. Barriers for electrons failed the same check (1.6 eV off, no better than no change), and oxynitrides, the interface's own dipole and the other properties are unchecked.", "properties": {"barrier for holes": {"bar": "missed, with an error in a change of 0.63 eV, where 0.5 was allowed and predicting no change gives 1.03", "least_change_taken_as_resolved": "0.65 eV"}}, "failed": {"barrier for electrons": "an error in a change of 1.63 eV, against a bar of 0.50 and 1.60 for predicting no change"}}, "known_limit": "Against 12 measured cases on GaN and SiC, ten of this method's conduction edges were within about 0.8 eV, as often high as low. MgO's was about 3 eV too low, and that of an oxide of Al and Ti 1.5 eV too high. So a change in the barrier for electrons between insulators was no better than predicting none. Where our DFT code holds a lanthanide's 4f shell in the core, it uses pslibrary's PAW files with an added f projector. That projector was set by agreement with VASP, so a repeat in VASP isn't wholly independent.", "caveats": ["The learned potential treated Nd as La. DFT has Nd with its 4f shell in the core, so the edges leave out any 4f levels.", "By our own rule, a cell is partly crystallised if its cations' strongest Bragg peak is over half a perfect crystal's. Glassy ones have 0.15 to 0.4 of it, and some lie between.", "The hybrid's gaps of these glasses can miss those of real films by about 2 eV either way. Silica's is 9.9 eV against a measured 8.9 (Afanas'ev and Stesmans, 2000), and MgO's barriers on GaN are 2.3 eV for holes and 0.1 for electrons, against a measured 1.2 and 2.8 (Supardan and colleagues, 2019)."], "quench_ps": 13.8, "partly_crystallised": false, "strongest_bragg_peak_of_the_cations": 0.279, "barriers_ev": {"electrons": 1.694, "holes": 0.462}, "r2scan_gap_at_one_k_point_ev": 2.288, "largest_force_left_ev_angstrom": 0.421, "structure_from_learned_potential": {"lattice_angstrom": [[9.567, 5.524, 0.0], [-9.567, 5.524, 0.0], [0.0, 0.0, 46.572]], "sites_fractional": [["Ga", 0.004, 0.4978, 0.6048], ["Ga", 0.1608, 0.8242, 0.6017], ["Ga", 0.9921, 0.9912, 0.5999], ["Ga", 0.1674, 0.3222, 0.6035], ["Ga", 0.3321, 0.6614, 0.6035], ["Ga", 0.3361, 0.1674, 0.5899], ["Ga", 0.4988, 0.4983, 0.6043], ["Ga", 0.6638, 0.8343, 0.603], ["Ga", 0.4961, 0.0045, 0.602], ["Ga", 0.6726, 0.3308, 0.6025], ["Ga", 0.8317, 0.6643, 0.606], ["Ga", 0.8298, 0.1616, 0.6032], ["N", 0.1668, 0.6617, 0.5891], ["N", 0.326, 0.9942, 0.5867], ["N", 0.1636, 0.1593, 0.5867], ["N", 0.3319, 0.494, 0.5895], ["N", 0.4959, 0.8334, 0.5897], ["N", 0.5053, 0.3352, 0.5887], ["N", 0.6656, 0.6656, 0.5901], ["N", 0.8289, 0.9972, 0.588], ["N", 0.6659, 0.164, 0.5879], ["N", 0.8379, 0.5017, 0.5901], ["N", 0.9948, 0.825, 0.5884], ["N", 0.0019, 0.3294, 0.5903], ["Ga", 0.1665, 0.665, 0.547], ["Ga", 0.3324, 0.9957, 0.5448], ["Ga", 0.1631, 0.1663, 0.5447], ["Ga", 0.3333, 0.4994, 0.5473], ["Ga", 0.4996, 0.8328, 0.5473], ["Ga", 0.5049, 0.338, 0.5455], ["Ga", 0.6677, 0.6673, 0.5477], ["Ga", 0.8317, 0.9997, 0.5464], ["Ga", 0.6671, 0.1664, 0.5465], ["Ga", 0.8354, 0.5018, 0.5477], ["Ga", 0.9987, 0.8311, 0.5467], ["Ga", 1.0, 0.3332, 0.5477], ["N", 0.0, 0.5, 0.5329], ["N", 0.1667, 0.8333, 0.5329], ["N", 0.0, 0.0, 0.5329], ["N", 0.1667, 0.3333, 0.5329], ["N", 0.3333, 0.6667, 0.5329], ["N", 0.3333, 0.1667, 0.5329], ["N", 0.5, 0.5, 0.5329], ["N", 0.6667, 0.8333, 0.5329], ["N", 0.5, 0.0, 0.5329], ["N", 0.6667, 0.3333, 0.5329], ["N", 0.8333, 0.6667, 0.5329], ["N", 0.8333, 0.1667, 0.5329], ["Ga", 0.0, 0.5, 0.4909], ["Ga", 0.1667, 0.8333, 0.4909], ["Ga", 0.0, 0.0, 0.4909], ["Ga", 0.1667, 0.3333, 0.4909], ["Ga", 0.3333, 0.6667, 0.4909], ["Ga", 0.3333, 0.1667, 0.4909], ["Ga", 0.5, 0.5, 0.4909], ["Ga", 0.6667, 0.8333, 0.4909], ["Ga", 0.5, 0.0, 0.4909], ["Ga", 0.6667, 0.3333, 0.4909], ["Ga", 0.8333, 0.6667, 0.4909], ["Ga", 0.8333, 0.1667, 0.4909], ["N", 0.1667, 0.6667, 0.4772], ["N", 0.3333, 1.0, 0.4772], ["N", 0.1667, 0.1667, 0.4772], ["N", 0.3333, 0.5, 0.4772], ["N", 0.5, 0.8333, 0.4772], ["N", 0.5, 0.3333, 0.4772], ["N", 0.6667, 0.6667, 0.4772], ["N", 0.8333, 1.0, 0.4772], ["N", 0.6667, 0.1667, 0.4772], ["N", 0.8333, 0.5, 0.4772], ["N", 0.0, 0.8333, 0.4772], ["N", 1.0, 0.3333, 0.4772], ["Ga", 0.1667, 0.6667, 0.4352], ["Ga", 0.3333, 1.0, 0.4352], ["Ga", 0.1667, 0.1667, 0.4352], ["Ga", 0.3333, 0.5, 0.4352], ["Ga", 0.5, 0.8333, 0.4352], ["Ga", 0.5, 0.3333, 0.4352], ["Ga", 0.6667, 0.6667, 0.4352], ["Ga", 0.8333, 1.0, 0.4352], ["Ga", 0.6667, 0.1667, 0.4352], ["Ga", 0.8333, 0.5, 0.4352], ["Ga", 0.0, 0.8333, 0.4352], ["Ga", 1.0, 0.3333, 0.4352], ["N", 0.0, 0.5, 0.4214], ["N", 0.1667, 0.8333, 0.4214], ["N", 0.0, 0.0, 0.4214], ["N", 0.1667, 0.3333, 0.4214], ["N", 0.3333, 0.6667, 0.4214], ["N", 0.3333, 0.1667, 0.4214], ["N", 0.5, 0.5, 0.4214], ["N", 0.6667, 0.8333, 0.4214], ["N", 0.5, 0.0, 0.4214], ["N", 0.6667, 0.3333, 0.4214], ["N", 0.8333, 0.6667, 0.4214], ["N", 0.8333, 0.1667, 0.4214], ["Ga", 0.0, 0.5, 0.3794], ["Ga", 0.1667, 0.8333, 0.3794], ["Ga", 0.0, 0.0, 0.3794], ["Ga", 0.1667, 0.3333, 0.3794], ["Ga", 0.3333, 0.6667, 0.3794], ["Ga", 0.3333, 0.1667, 0.3794], ["Ga", 0.5, 0.5, 0.3794], ["Ga", 0.6667, 0.8333, 0.3794], ["Ga", 0.5, 0.0, 0.3794], ["Ga", 0.6667, 0.3333, 0.3794], ["Ga", 0.8333, 0.6667, 0.3794], ["Ga", 0.8333, 0.1667, 0.3794], ["N", 0.1667, 0.6667, 0.3656], ["N", 0.3333, 1.0, 0.3656], ["N", 0.1667, 0.1667, 0.3656], ["N", 0.3333, 0.5, 0.3656], ["N", 0.5, 0.8333, 0.3656], ["N", 0.5, 0.3333, 0.3656], ["N", 0.6667, 0.6667, 0.3656], ["N", 0.8333, 1.0, 0.3656], ["N", 0.6667, 0.1667, 0.3656], ["N", 0.8333, 0.5, 0.3656], ["N", 0.0, 0.8333, 0.3656], ["N", 1.0, 0.3333, 0.3656], ["H", 0.3333, 1.0, 0.3437], ["H", 0.1667, 0.1667, 0.3437], ["H", 0.3333, 0.5, 0.3437], ["H", 0.5, 0.8333, 0.3437], ["H", 0.6667, 0.6667, 0.3437], ["H", 0.6667, 0.1667, 0.3437], ["H", 0.8333, 0.5, 0.3437], ["H", 0.0, 0.8333, 0.3437], ["H", 1.0, 0.3333, 0.3437], ["Ga", 0.9937, 0.4998, 0.0005], ["Ga", 0.1695, 0.8366, 0.0099], ["Ga", 0.0035, 0.0001, 0.0032], ["Ga", 0.1695, 0.3424, 0.9989], ["Ga", 0.3352, 0.6744, 0.9971], ["Ga", 0.3339, 0.1762, 0.9971], ["Ga", 0.5067, 0.5126, 0.9992], ["Ga", 0.6763, 0.8437, 0.0012], ["Ga", 0.5057, 0.0026, 0.9995], ["Ga", 0.6629, 0.3308, 0.9984], ["Ga", 0.8317, 0.6661, 0.9993], ["Ga", 0.8379, 0.1719, 0.0005], ["N", 0.1669, 0.6669, 0.014], ["N", 0.337, 0.0076, 0.0125], ["N", 0.1704, 0.175, 0.0132], ["N", 0.3367, 0.5087, 0.0122], ["N", 0.5014, 0.8344, 0.013], ["N", 0.5002, 0.3401, 0.0125], ["N", 0.672, 0.6741, 0.0142], ["N", 0.8409, 0.0076, 0.0155], ["N", 0.6685, 0.1691, 0.014], ["N", 0.8276, 0.499, 0.0135], ["N", 0.9981, 0.8288, 0.0157], ["N", 0.0036, 0.3394, 0.014], ["Ga", 0.1669, 0.6636, 0.0566], ["Ga", 0.3371, 0.0045, 0.0563], ["Ga", 0.1683, 0.1691, 0.0554], ["Ga", 0.334, 0.5011, 0.0549], ["Ga", 0.4998, 0.8328, 0.0553], ["Ga", 0.5006, 0.3348, 0.0548], ["Ga", 0.6672, 0.6672, 0.0559], ["Ga", 0.8338, 0.0012, 0.0567], ["Ga", 0.6677, 0.1678, 0.0557], ["Ga", 0.8319, 0.4995, 0.0555], ["Ga", 0.997, 0.832, 0.0576], ["Ga", 0.0006, 0.3335, 0.0558], ["N", 0.0, 0.5, 0.0695], ["N", 0.1667, 0.8333, 0.0695], ["N", 0.0, 0.0, 0.0695], ["N", 0.1667, 0.3333, 0.0695], ["N", 0.3333, 0.6667, 0.0695], ["N", 0.3333, 0.1667, 0.0695], ["N", 0.5, 0.5, 0.0695], ["N", 0.6667, 0.8333, 0.0695], ["N", 0.5, 0.0, 0.0695], ["N", 0.6667, 0.3333, 0.0695], ["N", 0.8333, 0.6667, 0.0695], ["N", 0.8333, 0.1667, 0.0695], ["Ga", 0.0, 0.5, 0.1115], ["Ga", 0.1667, 0.8333, 0.1115], ["Ga", 0.0, 0.0, 0.1115], ["Ga", 0.1667, 0.3333, 0.1115], ["Ga", 0.3333, 0.6667, 0.1115], ["Ga", 0.3333, 0.1667, 0.1115], ["Ga", 0.5, 0.5, 0.1115], ["Ga", 0.6667, 0.8333, 0.1115], ["Ga", 0.5, 0.0, 0.1115], ["Ga", 0.6667, 0.3333, 0.1115], ["Ga", 0.8333, 0.6667, 0.1115], ["Ga", 0.8333, 0.1667, 0.1115], ["N", 0.1667, 0.6667, 0.1253], ["N", 0.3333, 1.0, 0.1253], ["N", 0.1667, 0.1667, 0.1253], ["N", 0.3333, 0.5, 0.1253], ["N", 0.5, 0.8333, 0.1253], ["N", 0.5, 0.3333, 0.1253], ["N", 0.6667, 0.6667, 0.1253], ["N", 0.8333, 1.0, 0.1253], ["N", 0.6667, 0.1667, 0.1253], ["N", 0.8333, 0.5, 0.1253], ["N", 0.0, 0.8333, 0.1253], ["N", 1.0, 0.3333, 0.1253], ["Ga", 0.1667, 0.6667, 0.1673], ["Ga", 0.3333, 1.0, 0.1673], ["Ga", 0.1667, 0.1667, 0.1673], ["Ga", 0.3333, 0.5, 0.1673], ["Ga", 0.5, 0.8333, 0.1673], ["Ga", 0.5, 0.3333, 0.1673], ["Ga", 0.6667, 0.6667, 0.1673], ["Ga", 0.8333, 1.0, 0.1673], ["Ga", 0.6667, 0.1667, 0.1673], ["Ga", 0.8333, 0.5, 0.1673], ["Ga", 0.0, 0.8333, 0.1673], ["Ga", 1.0, 0.3333, 0.1673], ["N", 0.0, 0.5, 0.181], ["N", 0.1667, 0.8333, 0.181], ["N", 0.0, 0.0, 0.181], ["N", 0.1667, 0.3333, 0.181], ["N", 0.3333, 0.6667, 0.181], ["N", 0.3333, 0.1667, 0.181], ["N", 0.5, 0.5, 0.181], ["N", 0.6667, 0.8333, 0.181], ["N", 0.5, 0.0, 0.181], ["N", 0.6667, 0.3333, 0.181], ["N", 0.8333, 0.6667, 0.181], ["N", 0.8333, 0.1667, 0.181], ["Ga", 0.0, 0.5, 0.2231], ["Ga", 0.1667, 0.8333, 0.2231], ["Ga", 0.0, 0.0, 0.2231], ["Ga", 0.1667, 0.3333, 0.2231], ["Ga", 0.3333, 0.6667, 0.2231], ["Ga", 0.3333, 0.1667, 0.2231], ["Ga", 0.5, 0.5, 0.2231], ["Ga", 0.6667, 0.8333, 0.2231], ["Ga", 0.5, 0.0, 0.2231], ["Ga", 0.6667, 0.3333, 0.2231], ["Ga", 0.8333, 0.6667, 0.2231], ["Ga", 0.8333, 0.1667, 0.2231], ["N", 0.1667, 0.6667, 0.2368], ["N", 0.3333, 1.0, 0.2368], ["N", 0.1667, 0.1667, 0.2368], ["N", 0.3333, 0.5, 0.2368], ["N", 0.5, 0.8333, 0.2368], ["N", 0.5, 0.3333, 0.2368], ["N", 0.6667, 0.6667, 0.2368], ["N", 0.8333, 1.0, 0.2368], ["N", 0.6667, 0.1667, 0.2368], ["N", 0.8333, 0.5, 0.2368], ["N", 0.0, 0.8333, 0.2368], ["N", 1.0, 0.3333, 0.2368], ["H", 0.3333, 1.0, 0.2587], ["H", 0.1667, 0.1667, 0.2587], ["H", 0.3333, 0.5, 0.2587], ["H", 0.5, 0.8333, 0.2587], ["H", 0.6667, 0.6667, 0.2587], ["H", 0.6667, 0.1667, 0.2587], ["H", 0.8333, 0.5, 0.2587], ["H", 0.0, 0.8333, 0.2587], ["H", 1.0, 0.3333, 0.2587], ["O", 0.8514, 0.1727, 0.9614], ["Sc", 0.6598, 0.6798, 0.6629], ["O", 0.1754, 0.7647, 0.8052], ["O", 0.2314, 0.9025, 0.8561], ["O", 0.6932, 0.9469, 0.7975], ["O", 0.7413, 0.3547, 0.8014], ["O", 0.3031, 0.685, 0.9574], ["Nd", 0.4463, 0.497, 0.7502], ["Nd", 0.9944, 0.384, 0.806], ["O", 0.695, 0.3302, 0.6412], ["Sc", 0.6789, 0.1368, 0.801], ["Sc", 0.1007, 0.9004, 0.82], ["Nd", 0.6957, 0.9475, 0.7452], ["O", 0.7209, 0.8809, 0.9628], ["O", 0.2882, 0.0674, 0.8106], ["O", 0.9559, 0.8847, 0.7916], ["O", 0.6717, 0.7307, 0.76], ["O", 0.3339, 0.6524, 0.6432], ["O", 0.4801, 0.0097, 0.7855], ["O", 0.1883, 0.3964, 0.8307], ["O", 0.6232, 0.5654, 0.8206], ["Nd", 0.2245, 0.7196, 0.759], ["O", 0.0044, 0.92, 0.9033], ["Sc", 0.4026, 0.0246, 0.7166], ["O", 0.5299, 0.5598, 0.9597], ["O", 0.9816, 0.5055, 0.9613], ["O", 0.8224, 0.1562, 0.6426], ["Sc", 0.4803, 0.1375, 0.9347], ["Nd", 0.5709, 0.3592, 0.6763], ["O", 0.0795, 0.9457, 0.691], ["Nd", 0.025, 0.7006, 0.6795], ["O", 0.2175, 0.5387, 0.8999], ["Sc", 0.8571, 0.3318, 0.6639], ["O", 0.5202, 0.0016, 0.9604], ["O", 0.0306, 0.636, 0.9109], ["O", 0.5819, 0.5482, 0.7006], ["O", 0.0518, 0.1998, 0.7896], ["Nd", 0.5983, 0.3595, 0.8443], ["Sc", 0.8549, 0.7925, 0.8741], ["Nd", 0.8095, 0.6386, 0.7931], ["Nd", 0.39, 0.3868, 0.9271], ["O", 0.2675, 0.8018, 0.7038], ["O", 0.9973, 0.992, 0.6386], ["O", 0.9597, 0.4387, 0.8537], ["O", 0.9493, 0.7323, 0.7309], ["O", 0.7307, 0.6329, 0.9025], ["O", 0.7387, 0.8189, 0.698], ["Sc", 0.2316, 0.2456, 0.8146], ["Sc", 0.7454, 0.6769, 0.7259], ["O", 0.2473, 0.9832, 0.7477], ["O", 0.5788, 0.0605, 0.9075], ["Nd", 0.3986, 0.8098, 0.9096], ["O", 0.803, 0.1862, 0.7635], ["O", 0.51, 0.4961, 0.6438], ["O", 0.8056, 0.4352, 0.6944], ["Nd", 0.0151, 0.1247, 0.9366], ["Sc", 0.6934, 0.0259, 0.9379], ["Nd", 0.4628, 0.8651, 0.6667], ["Sc", 0.9028, 0.0235, 0.8128], ["O", 0.9418, 0.7258, 0.8449], ["O", 0.5644, 0.1232, 0.8391], ["O", 0.6861, 0.5075, 0.7535], ["O", 0.4984, 0.2806, 0.9035], ["Sc", 0.3897, 0.1356, 0.773], ["O", 0.0346, 0.4896, 0.7591], ["O", 0.9435, 0.0409, 0.7307], ["Nd", 0.2128, 0.4515, 0.6712], ["O", 0.8314, 0.6695, 0.9589], ["O", 0.8221, 0.6674, 0.6466], ["O", 0.1885, 0.2408, 0.9025], ["O", 0.191, 0.2852, 0.6416], ["O", 0.2617, 0.4265, 0.7189], ["Nd", 0.0831, 0.8308, 0.9389], ["O", 0.0195, 0.4953, 0.6456], ["O", 0.6572, 0.8401, 0.6431], ["O", 0.975, 0.2841, 0.6924], ["Nd", 0.8903, 0.0324, 0.6744], ["O", 0.5665, 0.9895, 0.71], ["Sc", 0.3832, 0.9456, 0.8255], ["O", 0.0777, 0.0713, 0.8402], ["Nd", 0.0485, 0.2778, 0.741], ["O", 0.8633, 0.1302, 0.9025], ["O", 0.3794, 0.2921, 0.8473], ["O", 0.3004, 0.9617, 0.9182], ["Nd", 0.5365, 0.7243, 0.8155], ["O", 0.6123, 0.8307, 0.9122], ["Nd", 0.2576, 0.0959, 0.8784], ["Sc", 0.0545, 0.9393, 0.7333], ["O", 0.3542, 0.301, 0.7783], ["O", 0.4593, 0.0247, 0.6393], ["Nd", 0.7987, 0.4792, 0.928], ["O", 0.0367, 0.9758, 0.9659], ["O", 0.3448, 0.193, 0.9574], ["O", 0.4459, 0.8243, 0.8501], ["O", 0.3832, 0.6544, 0.7747], ["Nd", 0.7651, 0.3597, 0.7426], ["Nd", 0.0631, 0.3083, 0.8715], ["Nd", 0.6868, 0.0222, 0.8669], ["O", 0.1756, 0.3629, 0.9583], ["Nd", 0.2247, 0.0572, 0.6526], ["O", 0.5259, 0.2048, 0.7394], ["Nd", 0.1078, 0.6592, 0.8637], ["Sc", 0.685, 0.7204, 0.9377], ["O", 0.6454, 0.3119, 0.9589], ["Sc", 0.1446, 0.5173, 0.9399], ["O", 0.8524, 0.1679, 0.8311], ["O", 0.7682, 0.8714, 0.8481], ["O", 0.3857, 0.1418, 0.6874], ["O", 0.1573, 0.8275, 0.6414]]}, "structure_after_r2scan": {"lattice_angstrom": [[9.567, 5.524, 0.0], [-9.567, 5.524, 0.0], [0.0, 0.0, 46.572]], "sites_fractional": [["Ga", 0.003, 0.4968, 0.6051], ["Ga", 0.1611, 0.8217, 0.602], ["Ga", 0.9943, 0.9926, 0.6006], ["Ga", 0.1681, 0.3253, 0.6049], ["Ga", 0.3327, 0.6586, 0.6033], ["Ga", 0.3362, 0.1679, 0.5905], ["Ga", 0.5006, 0.4991, 0.6055], ["Ga", 0.6627, 0.834, 0.6042], ["Ga", 0.4956, 0.0019, 0.6032], ["Ga", 0.6718, 0.3296, 0.6034], ["Ga", 0.8317, 0.6652, 0.6064], ["Ga", 0.8303, 0.1607, 0.6035], ["N", 0.1667, 0.6594, 0.5889], ["N", 0.3265, 0.9944, 0.5872], ["N", 0.1648, 0.1622, 0.5874], ["N", 0.3339, 0.4927, 0.5894], ["N", 0.4958, 0.8323, 0.5896], ["N", 0.5058, 0.3352, 0.5891], ["N", 0.6664, 0.6667, 0.5904], ["N", 0.8294, 0.996, 0.5884], ["N", 0.6652, 0.1625, 0.5884], ["N", 0.8371, 0.5011, 0.5905], ["N", 0.9962, 0.8256, 0.5886], ["N", 0.0013, 0.3294, 0.5903], ["Ga", 0.1664, 0.6645, 0.5472], ["Ga", 0.3325, 0.9958, 0.5454], ["Ga", 0.1631, 0.1667, 0.5455], ["Ga", 0.3336, 0.4989, 0.5477], ["Ga", 0.4997, 0.8329, 0.5477], ["Ga", 0.5053, 0.3385, 0.5461], ["Ga", 0.6676, 0.6676, 0.5483], ["Ga", 0.8314, 0.9993, 0.5469], ["Ga", 0.6669, 0.1661, 0.5471], ["Ga", 0.8354, 0.5018, 0.5482], ["Ga", 0.9986, 0.8312, 0.5471], ["Ga", 0.0003, 0.3333, 0.5481], ["N", 0.0, 0.5, 0.5329], ["N", 0.1667, 0.8333, 0.5329], ["N", 0.0, 0.0, 0.5329], ["N", 0.1667, 0.3333, 0.5329], ["N", 0.3333, 0.6667, 0.5329], ["N", 0.3333, 0.1667, 0.5329], ["N", 0.5, 0.5, 0.5329], ["N", 0.6667, 0.8333, 0.5329], ["N", 0.5, 0.0, 0.5329], ["N", 0.6667, 0.3333, 0.5329], ["N", 0.8333, 0.6667, 0.5329], ["N", 0.8333, 0.1667, 0.5329], ["Ga", 0.0, 0.5, 0.4909], ["Ga", 0.1667, 0.8333, 0.4909], ["Ga", 0.0, 0.0, 0.4909], ["Ga", 0.1667, 0.3333, 0.4909], ["Ga", 0.3333, 0.6667, 0.4909], ["Ga", 0.3333, 0.1667, 0.4909], ["Ga", 0.5, 0.5, 0.4909], ["Ga", 0.6667, 0.8333, 0.4909], ["Ga", 0.5, 0.0, 0.4909], ["Ga", 0.6667, 0.3333, 0.4909], ["Ga", 0.8333, 0.6667, 0.4909], ["Ga", 0.8333, 0.1667, 0.4909], ["N", 0.1667, 0.6667, 0.4772], ["N", 0.3333, 1.0, 0.4772], ["N", 0.1667, 0.1667, 0.4772], ["N", 0.3333, 0.5, 0.4772], ["N", 0.5, 0.8333, 0.4772], ["N", 0.5, 0.3333, 0.4772], ["N", 0.6667, 0.6667, 0.4772], ["N", 0.8333, 1.0, 0.4772], ["N", 0.6667, 0.1667, 0.4772], ["N", 0.8333, 0.5, 0.4772], ["N", 0.0, 0.8333, 0.4772], ["N", 1.0, 0.3333, 0.4772], ["Ga", 0.1667, 0.6667, 0.4352], ["Ga", 0.3333, 1.0, 0.4352], ["Ga", 0.1667, 0.1667, 0.4352], ["Ga", 0.3333, 0.5, 0.4352], ["Ga", 0.5, 0.8333, 0.4352], ["Ga", 0.5, 0.3333, 0.4352], ["Ga", 0.6667, 0.6667, 0.4352], ["Ga", 0.8333, 1.0, 0.4352], ["Ga", 0.6667, 0.1667, 0.4352], ["Ga", 0.8333, 0.5, 0.4352], ["Ga", 0.0, 0.8333, 0.4352], ["Ga", 1.0, 0.3333, 0.4352], ["N", 0.0, 0.5, 0.4214], ["N", 0.1667, 0.8333, 0.4214], ["N", 0.0, 0.0, 0.4214], ["N", 0.1667, 0.3333, 0.4214], ["N", 0.3333, 0.6667, 0.4214], ["N", 0.3333, 0.1667, 0.4214], ["N", 0.5, 0.5, 0.4214], ["N", 0.6667, 0.8333, 0.4214], ["N", 0.5, 0.0, 0.4214], ["N", 0.6667, 0.3333, 0.4214], ["N", 0.8333, 0.6667, 0.4214], ["N", 0.8333, 0.1667, 0.4214], ["Ga", 0.0, 0.5, 0.3794], ["Ga", 0.1667, 0.8333, 0.3794], ["Ga", 0.0, 0.0, 0.3794], ["Ga", 0.1667, 0.3333, 0.3794], ["Ga", 0.3333, 0.6667, 0.3794], ["Ga", 0.3333, 0.1667, 0.3794], ["Ga", 0.5, 0.5, 0.3794], ["Ga", 0.6667, 0.8333, 0.3794], ["Ga", 0.5, 0.0, 0.3794], ["Ga", 0.6667, 0.3333, 0.3794], ["Ga", 0.8333, 0.6667, 0.3794], ["Ga", 0.8333, 0.1667, 0.3794], ["N", 0.1667, 0.6667, 0.3656], ["N", 0.3333, 1.0, 0.3656], ["N", 0.1667, 0.1667, 0.3656], ["N", 0.3333, 0.5, 0.3656], ["N", 0.5, 0.8333, 0.3656], ["N", 0.5, 0.3333, 0.3656], ["N", 0.6667, 0.6667, 0.3656], ["N", 0.8333, 1.0, 0.3656], ["N", 0.6667, 0.1667, 0.3656], ["N", 0.8333, 0.5, 0.3656], ["N", 0.0, 0.8333, 0.3656], ["N", 1.0, 0.3333, 0.3656], ["H", 0.3333, 1.0, 0.3437], ["H", 0.1667, 0.1667, 0.3437], ["H", 0.3333, 0.5, 0.3437], ["H", 0.5, 0.8333, 0.3437], ["H", 0.6667, 0.6667, 0.3437], ["H", 0.6667, 0.1667, 0.3437], ["H", 0.8333, 0.5, 0.3437], ["H", 0.0, 0.8333, 0.3437], ["H", 1.0, 0.3333, 0.3437], ["Ga", 0.9951, 0.5052, 0.9994], ["Ga", 0.1705, 0.8384, 0.0089], ["Ga", 0.0045, 0.0018, 0.0019], ["Ga", 0.1701, 0.3422, 0.9987], ["Ga", 0.3366, 0.6742, 0.9993], ["Ga", 0.3353, 0.1788, 0.9966], ["Ga", 0.5056, 0.5129, 0.9985], ["Ga", 0.677, 0.8463, 0.0008], ["Ga", 0.5063, 0.0031, 0.9987], ["Ga", 0.6639, 0.3302, 0.9985], ["Ga", 0.8302, 0.6681, 0.9987], ["Ga", 0.8399, 0.1733, 0.9996], ["N", 0.1674, 0.6692, 0.0145], ["N", 0.3384, 0.0098, 0.012], ["N", 0.1712, 0.1755, 0.0131], ["N", 0.3366, 0.5074, 0.0129], ["N", 0.5032, 0.8372, 0.0135], ["N", 0.5018, 0.3417, 0.0124], ["N", 0.6707, 0.6754, 0.0139], ["N", 0.8428, 0.0094, 0.0152], ["N", 0.6698, 0.1682, 0.0137], ["N", 0.8283, 0.5011, 0.0131], ["N", 0.9988, 0.8306, 0.015], ["N", 0.0047, 0.3432, 0.0133], ["Ga", 0.1665, 0.6642, 0.0566], ["Ga", 0.3374, 0.0048, 0.0559], ["Ga", 0.1683, 0.169, 0.0551], ["Ga", 0.334, 0.5005, 0.055], ["Ga", 0.5006, 0.8337, 0.0554], ["Ga", 0.5007, 0.3352, 0.0546], ["Ga", 0.6668, 0.6674, 0.0555], ["Ga", 0.8342, 0.0016, 0.0562], ["Ga", 0.6679, 0.1675, 0.0553], ["Ga", 0.8321, 0.4998, 0.0551], ["Ga", 0.997, 0.8321, 0.057], ["Ga", 0.0007, 0.3342, 0.0552], ["N", 0.0, 0.5, 0.0695], ["N", 0.1667, 0.8333, 0.0695], ["N", 0.0, 0.0, 0.0695], ["N", 0.1667, 0.3333, 0.0695], ["N", 0.3333, 0.6667, 0.0695], ["N", 0.3333, 0.1667, 0.0695], ["N", 0.5, 0.5, 0.0695], ["N", 0.6667, 0.8333, 0.0695], ["N", 0.5, 0.0, 0.0695], ["N", 0.6667, 0.3333, 0.0695], ["N", 0.8333, 0.6667, 0.0695], ["N", 0.8333, 0.1667, 0.0695], ["Ga", 0.0, 0.5, 0.1115], ["Ga", 0.1667, 0.8333, 0.1115], ["Ga", 0.0, 0.0, 0.1115], ["Ga", 0.1667, 0.3333, 0.1115], ["Ga", 0.3333, 0.6667, 0.1115], ["Ga", 0.3333, 0.1667, 0.1115], ["Ga", 0.5, 0.5, 0.1115], ["Ga", 0.6667, 0.8333, 0.1115], ["Ga", 0.5, 0.0, 0.1115], ["Ga", 0.6667, 0.3333, 0.1115], ["Ga", 0.8333, 0.6667, 0.1115], ["Ga", 0.8333, 0.1667, 0.1115], ["N", 0.1667, 0.6667, 0.1253], ["N", 0.3333, 1.0, 0.1253], ["N", 0.1667, 0.1667, 0.1253], ["N", 0.3333, 0.5, 0.1253], ["N", 0.5, 0.8333, 0.1253], ["N", 0.5, 0.3333, 0.1253], ["N", 0.6667, 0.6667, 0.1253], ["N", 0.8333, 1.0, 0.1253], ["N", 0.6667, 0.1667, 0.1253], ["N", 0.8333, 0.5, 0.1253], ["N", 0.0, 0.8333, 0.1253], ["N", 1.0, 0.3333, 0.1253], ["Ga", 0.1667, 0.6667, 0.1673], ["Ga", 0.3333, 1.0, 0.1673], ["Ga", 0.1667, 0.1667, 0.1673], ["Ga", 0.3333, 0.5, 0.1673], ["Ga", 0.5, 0.8333, 0.1673], ["Ga", 0.5, 0.3333, 0.1673], ["Ga", 0.6667, 0.6667, 0.1673], ["Ga", 0.8333, 1.0, 0.1673], ["Ga", 0.6667, 0.1667, 0.1673], ["Ga", 0.8333, 0.5, 0.1673], ["Ga", 0.0, 0.8333, 0.1673], ["Ga", 1.0, 0.3333, 0.1673], ["N", 0.0, 0.5, 0.181], ["N", 0.1667, 0.8333, 0.181], ["N", 0.0, 0.0, 0.181], ["N", 0.1667, 0.3333, 0.181], ["N", 0.3333, 0.6667, 0.181], ["N", 0.3333, 0.1667, 0.181], ["N", 0.5, 0.5, 0.181], ["N", 0.6667, 0.8333, 0.181], ["N", 0.5, 0.0, 0.181], ["N", 0.6667, 0.3333, 0.181], ["N", 0.8333, 0.6667, 0.181], ["N", 0.8333, 0.1667, 0.181], ["Ga", 0.0, 0.5, 0.2231], ["Ga", 0.1667, 0.8333, 0.2231], ["Ga", 0.0, 0.0, 0.2231], ["Ga", 0.1667, 0.3333, 0.2231], ["Ga", 0.3333, 0.6667, 0.2231], ["Ga", 0.3333, 0.1667, 0.2231], ["Ga", 0.5, 0.5, 0.2231], ["Ga", 0.6667, 0.8333, 0.2231], ["Ga", 0.5, 0.0, 0.2231], ["Ga", 0.6667, 0.3333, 0.2231], ["Ga", 0.8333, 0.6667, 0.2231], ["Ga", 0.8333, 0.1667, 0.2231], ["N", 0.1667, 0.6667, 0.2368], ["N", 0.3333, 1.0, 0.2368], ["N", 0.1667, 0.1667, 0.2368], ["N", 0.3333, 0.5, 0.2368], ["N", 0.5, 0.8333, 0.2368], ["N", 0.5, 0.3333, 0.2368], ["N", 0.6667, 0.6667, 0.2368], ["N", 0.8333, 1.0, 0.2368], ["N", 0.6667, 0.1667, 0.2368], ["N", 0.8333, 0.5, 0.2368], ["N", 0.0, 0.8333, 0.2368], ["N", 1.0, 0.3333, 0.2368], ["H", 0.3333, 1.0, 0.2587], ["H", 0.1667, 0.1667, 0.2587], ["H", 0.3333, 0.5, 0.2587], ["H", 0.5, 0.8333, 0.2587], ["H", 0.6667, 0.6667, 0.2587], ["H", 0.6667, 0.1667, 0.2587], ["H", 0.8333, 0.5, 0.2587], ["H", 0.0, 0.8333, 0.2587], ["H", 1.0, 0.3333, 0.2587], ["O", 0.8601, 0.1771, 0.9608], ["Sc", 0.6671, 0.6886, 0.6649], ["O", 0.1171, 0.7183, 0.7986], ["O", 0.2398, 0.9008, 0.8525], ["O", 0.7128, 0.9649, 0.7937], ["O", 0.7959, 0.382, 0.7991], ["O", 0.3075, 0.6811, 0.9604], ["Nd", 0.4488, 0.5028, 0.7492], ["Nd", 0.0341, 0.4142, 0.8044], ["O", 0.689, 0.3249, 0.642], ["Sc", 0.7131, 0.1606, 0.7992], ["Sc", 0.1032, 0.878, 0.8156], ["Nd", 0.7092, 0.9577, 0.742], ["O", 0.7147, 0.8854, 0.9626], ["O", 0.2798, 0.0567, 0.8062], ["O", 0.9467, 0.8715, 0.7929], ["O", 0.6482, 0.7362, 0.7588], ["O", 0.3348, 0.6405, 0.6424], ["O", 0.51, 0.0564, 0.7868], ["O", 0.2034, 0.3921, 0.831], ["O", 0.6418, 0.567, 0.8277], ["Nd", 0.219, 0.7026, 0.753], ["O", 0.9884, 0.9235, 0.9019], ["Sc", 0.4346, 0.0609, 0.7164], ["O", 0.5199, 0.5556, 0.9591], ["O", 0.9931, 0.5313, 0.9602], ["O", 0.8255, 0.1549, 0.6426], ["Sc", 0.4846, 0.1446, 0.9341], ["Nd", 0.5795, 0.3737, 0.6778], ["O", 0.0945, 0.9402, 0.6902], ["Nd", 0.0163, 0.6909, 0.6791], ["O", 0.2203, 0.6009, 0.9044], ["Sc", 0.8503, 0.3259, 0.6642], ["O", 0.5134, 0.9987, 0.9594], ["O", 0.9735, 0.6376, 0.9057], ["O", 0.5953, 0.5601, 0.7034], ["O", 0.0562, 0.205, 0.789], ["Nd", 0.5894, 0.3605, 0.8527], ["Sc", 0.8354, 0.7784, 0.8719], ["Nd", 0.8235, 0.6148, 0.7992], ["Nd", 0.3891, 0.3822, 0.9263], ["O", 0.2306, 0.7177, 0.6992], ["O", 0.0079, 0.998, 0.639], ["O", 0.9942, 0.4468, 0.8519], ["O", 0.9586, 0.7322, 0.7292], ["O", 0.6995, 0.627, 0.9027], ["O", 0.7511, 0.8318, 0.6987], ["Sc", 0.2363, 0.2453, 0.8138], ["Sc", 0.7539, 0.6894, 0.7298], ["O", 0.2705, 0.9862, 0.7445], ["O", 0.5764, 0.0674, 0.9069], ["Nd", 0.3954, 0.8241, 0.9189], ["O", 0.8073, 0.1931, 0.7586], ["O", 0.5247, 0.5009, 0.6445], ["O", 0.8099, 0.441, 0.6943], ["Nd", 0.0186, 0.1312, 0.935], ["Sc", 0.7011, 0.0362, 0.9351], ["Nd", 0.4374, 0.8419, 0.6679], ["Sc", 0.9086, 0.022, 0.8116], ["O", 0.949, 0.7339, 0.8462], ["O", 0.5882, 0.1504, 0.8411], ["O", 0.7016, 0.5278, 0.7573], ["O", 0.536, 0.3138, 0.9054], ["Sc", 0.4004, 0.1483, 0.7719], ["O", 0.0413, 0.4786, 0.7551], ["O", 0.9567, 0.0379, 0.7299], ["Nd", 0.1967, 0.4608, 0.674], ["O", 0.8222, 0.6748, 0.9588], ["O", 0.8262, 0.6732, 0.6468], ["O", 0.1874, 0.2516, 0.9015], ["O", 0.1872, 0.2988, 0.6433], ["O", 0.2634, 0.4188, 0.7183], ["Nd", 0.0575, 0.8251, 0.9357], ["O", 0.0121, 0.4916, 0.6458], ["O", 0.6517, 0.8397, 0.6441], ["O", 0.9659, 0.2759, 0.693], ["Nd", 0.9003, 0.0399, 0.674], ["O", 0.5409, 0.959, 0.7116], ["Sc", 0.4138, 0.9861, 0.8258], ["O", 0.0768, 0.0833, 0.8412], ["Nd", 0.0507, 0.2718, 0.7401], ["O", 0.8569, 0.1226, 0.9027], ["O", 0.369, 0.2602, 0.8492], ["O", 0.2864, 0.9648, 0.9192], ["Nd", 0.5611, 0.7403, 0.8096], ["O", 0.6069, 0.8382, 0.9119], ["Nd", 0.2195, 0.071, 0.8766], ["Sc", 0.0705, 0.9382, 0.7315], ["O", 0.3673, 0.311, 0.7787], ["O", 0.4513, 0.0101, 0.6404], ["Nd", 0.7733, 0.4864, 0.9281], ["O", 0.0386, 0.982, 0.9647], ["O", 0.3521, 0.2053, 0.9571], ["O", 0.4771, 0.8517, 0.8399], ["O", 0.3677, 0.6399, 0.7748], ["Nd", 0.7899, 0.3864, 0.7431], ["Nd", 0.0443, 0.2773, 0.8657], ["Nd", 0.6786, 0.0164, 0.8651], ["O", 0.1783, 0.36, 0.9581], ["Nd", 0.2302, 0.0458, 0.6527], ["O", 0.5455, 0.2342, 0.7373], ["Nd", 0.1027, 0.6621, 0.8664], ["Sc", 0.6696, 0.7238, 0.9368], ["O", 0.6474, 0.3035, 0.9597], ["Sc", 0.1478, 0.5173, 0.9419], ["O", 0.8594, 0.1695, 0.8319], ["O", 0.766, 0.8742, 0.8467], ["O", 0.399, 0.1561, 0.6852], ["O", 0.1605, 0.8203, 0.6413]]}, "definitions": "The barrier for holes is the channel's valence edge less the insulator's, and that for electrons is the insulator's conduction edge less the channel's. By our own rule, the glass's valence edge passes over one filled level for every 20 anions, which in oxides usually puts it 0.2 to 0.7 eV under the highest, and with nitrogen can put it further. Its conduction edge passes over up to as many empty levels that are spread over fewer than ten atoms.", "run_times": ["r²SCAN and HSE06 on the channel's crystal in our DFT code (4 atoms): 11 s on 16 vCPUs (Intel Xeon).", "melt, quench and vibrations of the glass with PET-MAD, 6 runs (100 atoms): 854 to 1,808 s each on 4 vCPUs (AMD EPYC, Intel Xeon).", "r²SCAN relaxation of the glass in our DFT code, 6 runs (100 atoms): 264 to 701 s each on 16 vCPUs (AMD EPYC, Intel Xeon).", "levels of the glass in our DFT code, once with HSE06 and twice with dielectric-dependent PBE0, 6 runs (100 atoms): 231 to 474 s each on 16 vCPUs (AMD EPYC, Intel Xeon).", "melt and quench of the insulator on the channel with PET-MAD, 10 runs (277 atoms): 620 to 1,529 s each on 16 vCPUs (AMD EPYC, Intel Xeon).", "r²SCAN relaxation of the stack in our DFT code, 10 runs (367 atoms): 399 to 919 s each on 16 vCPUs (AMD EPYC, Intel Xeon)."]}